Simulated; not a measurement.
{"formula": "TaNb3N", "space_group": "P2/m", "property": "electric field gradients and quadrupole couplings", "method": {"name": "r²SCAN", "program": "dft", "known_error": "In our tests on 74 crystals, 83 quadrupole couplings of various elements lay typically 10% from the measured ones, and within 25% four times in five, though small ones can be far off."}, "notes": ["The gradients are for atoms at rest. Vzz is the tensor's principal value of largest size. A coupling is the size of eQVzz/h, for the isotope's tabulated quadrupole moment Q (Stone, IAEA, INDC(NDS)-0833, 2021). A site's number counts its element's sites in the structure's order.", "Spin–orbit coupling is left out, which can move the gradients at and beside Ta. In our tests it moved some heavy elements' by next to nothing, and Bi's in Bi₂Se₃ by over half."], "caution": "Some of these results are doubtful; see the notes after them.", "structure": {"cell": {"a": 2.983, "b": 4.602, "c": 5.833, "beta": 103.13}, "sites": [["Ta", "1a", 0, 0, 0], ["Nb", "1c", 0, 0, 0.5], ["Nb", "2n", 0.396, 0.5, 0.2369], ["N", "1f", 0, 0.5, 0.5]], "relaxed_in": "r²SCAN", "starting_structure": "a calculated one from the Alexandria database"}, "values": {"sites": {"Ta": {"Vzz_1e21_V_per_m2": 13.6, "asymmetry": 0.53, "isotope": "181Ta", "quadrupole_coupling_size_MHz": 1040, "highest_NQR_line_MHz": 216}, "Nb1": {"Vzz_1e21_V_per_m2": -2.93, "asymmetry": 0.23, "Vzz_axis": "at 90° to its shortest bond (to N)", "isotope": "93Nb", "quadrupole_coupling_size_MHz": 22.7, "highest_NQR_line_MHz": 3.76}, "Nb2": {"Vzz_1e21_V_per_m2": 8.04, "asymmetry": 0.62, "Vzz_axis": "along b", "isotope": "93Nb", "quadrupole_coupling_size_MHz": 62.2, "highest_NQR_line_MHz": 10.0}, "N": {"Vzz_1e21_V_per_m2": -1.65, "asymmetry": 0.67, "isotope": "14N", "quadrupole_coupling_size_MHz": 0.818, "highest_NQR_line_MHz": 0.75}}}, "ground_state": {"method": "r²SCAN", "program": "dft", "energy_above_hull_meV_per_atom": 40, "magnetic_order": "none"}, "notes_on_the_results": {"notes": ["By Löwdin's projections, Nb1's d orbitals hold 4.22 electrons, and dxy + dx²−y² − (dxz + dyz)/2 − dz² is −0.21, with z along the axis of Vzz; Nb2's d orbitals hold 4.14 electrons, and dxy + dx²−y² − (dxz + dyz)/2 − dz² is −0.18, with z along the axis of Vzz. These counts move charge from anions to cations, so they compare only between sites with like neighbours, and to about 0.03 electron. A positive imbalance makes Vzz more positive, but uneven p orbitals, which aren't counted, often outweigh it.", "At Ta and N, a coarser mesh of k-points may change the gradient by up to a quarter, or by 0.04 × 10²¹ V/m² where it is small."]}, "run_times": {"this_property": ["r²SCAN single point with electric field gradients, 2 runs (5 atoms): 14 s (2,268 k-points) and 41 s (5,040 k-points) on 16 vCPUs (Intel Xeon).", "r²SCAN single point (5 atoms, 1,176 k-points): 44 s on 4 vCPUs (Intel Xeon).", "Together these used 18 vCPU-minutes."]}}